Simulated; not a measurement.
{"formula": "HgSb4S8", "space_group": "C2/m", "property": "the electronic and static permittivities, Born charges and optical vibrations at Γ", "method": {"name": "the dielectric response, starting from the crystal as relaxed in LDA", "program": "our DFT code", "run_in": "LDA", "as_run": ["Our DFT code calculated the response to a field and the vibrations at Γ by perturbation theory in LDA, for the relaxed crystal."], "by_quantity": ["birefringence: LDA, of the electrons alone, at long wavelengths; in size", "refractive index: LDA, of the electrons alone, at long wavelengths"], "in_general": "Perturbation theory gives the electronic permittivity and, except in most magnets, the Born charges. Where it can't take the ground state's functional, another stands in. Harmonic vibrations give the ions' part. Against measurements, r²SCAN's electronic permittivity was typically 5% off (HSE06's 2%), at worst 31% high or 66% low, and the top frequency 3%. Across 120 crystals, r²SCAN's static permittivity was typically 4% off below 20, and 21% above. Our DFT code gives the electrons' response and force constants. A repeat uses VASP. Our own scripts take slopes where runs give only forces or Berry phases, impose symmetry and sum rules, find the modes, and apply Gonze and Lee's formulas.", "caveats": ["In our tests r²SCAN's ε∞ was 7% above measurement in GaAs, but 29% in Cu₂O, whose band edge has d states."]}, "notes": ["Our DFT code calculated the response to a field and the vibrations at Γ by perturbation theory in LDA, for the relaxed crystal."], "caution": "Some of these results are doubtful; see the notes after them.", "values": {"electronic_permittivity": 14.33, "static_permittivity": 79.5, "refractive_index": 3.786, "birefringence": 0.6, "lowest_optical_vibration_at_Γ_in_cm⁻¹": 31, "highest_vibration_at_Γ_without_the_longitudinal_shift_in_cm⁻¹": 469, "highest_vibration_at_Γ_with_the_longitudinal_shift_in_cm⁻¹": 469}, "structure": {"cell": {"a": 14.89, "b": 3.854, "c": 11.179, "beta": 115.4}, "sites": [["Hg", "2a", 0, 0, 0], ["Sb", "4i", 0.3337, 0, 0.1574], ["Sb", "4i", 0.3726, 0, 0.5803], ["S", "4i", 0.0249, 0, 0.8079], ["S", "4i", 0.0763, 0, 0.5557], ["S", "4i", 0.2257, 0, 0.3594], ["S", "4i", 0.3073, 0, 0.9211]], "relaxed_in": "LDA", "starting_structure": "a measured one from the Crystallography Open Database"}, "notes_on_the_results": {"notes": ["Electronic permittivity ε∞, with the ions held: 16.42 along b, and from 11.92 to 14.65 in the plane of a and c, with a mean of 14.33. Well below the gap and above the vibrations, the mean gives a refractive index of 3.786, and the birefringence is 0.600. Light that passes straight through the layers has indices of 3.809 and 4.052, which differ by 0.243. In LDA, whose gaps are usually too narrow, the least direct gap is only 1.07 eV, so the index and the figures that follow from it may be too large. In our tests r²SCAN's ε∞ was 7% above measurement in GaAs, but 29% in Cu₂O, whose band edge has d states.", "Born charges in e, as means over directions, with their range over an element's sites: Hg +1.67, Sb +4.96 to +5.18, S −3.04 to −2.12.", "Static permittivity, with the ions free and the cell held: 190 along b, and from 19.5 to 28.6 in the plane of a and c, with a mean of 79.5. For a field straight across the layers it is 20.5. Of the 65.1 that the ions add to the mean, 35.3 comes from the vibration at 81 cm⁻¹ (kinetic energy 74% S and 18% Sb), 16.2 from that at 31 cm⁻¹ (58% Sb and 34% Hg) and 5.28 from that at 44 cm⁻¹ (60% Sb and 36% Hg). The polar vibrations' mean frequency, weighted by what each adds and taken over inverse squares, is 51 cm⁻¹.", "Optical vibrations at Γ, without the longitudinal shift, run from 31 to 469 cm⁻¹, and number 36. The lowest one's kinetic energy is 58% Sb and 34% Hg, and the highest one's 100% S. With the field that a long polar wave brings, the polar vibrations reach 369 cm⁻¹ at most, so the highest frequency is still the 469 of one that isn't polar."], "on_the_method": {"caveats": ["In LDA, whose gaps are usually too narrow, the least direct gap is only 1.07 eV, so the index and the figures that follow from it may be too large."]}}, "run_times": {"this_calculation": ["Our DFT code, LDA DFPT Γ-point phonons, permittivity and Born charges with their ground state (13 atoms, 108 k-points, 288-point k-mesh for the density and further k-points of its own for the field's response): 1.8 min on 16 vCPUs (AMD EPYC).", "Our DFT code, LDA DFPT Γ-point phonons with their ground state (13 atoms, 400 k-points): 3.6 min on 16 vCPUs (Intel Xeon).", "Together these used 86 vCPU-minutes."]}}